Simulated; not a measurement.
{"formula": "KCuCl3", "space_group": "P2_1/c", "property": "electric field gradients and quadrupole couplings", "method": {"name": "r²SCAN+U+rVV10 (U = 3 eV on Cu)", "program": "dft", "known_error": "In our tests on 74 crystals, none a known magnet or with a U, 83 quadrupole couplings lay typically 10% from the measured ones, but small ones can be far off, and in four salts with nearly degenerate d orbitals Fe's Mössbauer splittings were mostly 1.6 to 3 times too large."}, "notes": ["The gradients are for atoms at rest. Vzz is the tensor's principal value of largest size. A coupling is the size of eQVzz/h, for the isotope's tabulated quadrupole moment Q (Stone, IAEA, INDC(NDS)-0833, 2021). A site's number counts its element's sites in the structure's order.", "The gradients are those of the magnetic state, whose order, uneven filling of the orbitals or slight distortion can give a site a gradient or an asymmetry that the structure's symmetry forbids. Where it makes a site's atoms differ, the largest is given. An NQR line leaves out the hyperfine field of that order, which would split it.", "The remaining notes are on the crystal's structure and ground state.", "In our tests on five chlorides and bromides, the gap in r²SCAN with a U was up to 1.5 eV too narrow.", "r²SCAN+U+rVV10 can choose the wrong magnetic order, or give one to a crystal that really has none."], "caution": "The crystal's structure or ground state is in some doubt; see the notes after the results.", "structure": {"cell": {"a": 3.888, "b": 12.194, "c": 10.542, "beta": 76.35}, "sites": [["K", "4e", 0.4954, 0.1646, -0.0069], ["Cu", "4e", 0.2205, 0.0505, 0.6361], ["Cl", "4e", -0.1537, 0.1957, 0.6766], ["Cl", "4e", 0.099, 0.4988, 0.346], ["Cl", "4e", 0.359, 0.0879, 0.4163]], "relaxed_in": "r²SCAN+U+rVV10 (U = 3 eV on Cu)", "starting_structure": "a calculated one from the Materials Project"}, "values": {"sites": {"K": {"Vzz_1e21_V_per_m2": -1.23, "asymmetry": 0.69, "isotope": "39K", "quadrupole_coupling_size_MHz": 1.8, "highest_NQR_line_MHz": 0.967}, "Cu": {"Vzz_1e21_V_per_m2": -11.6, "asymmetry": 0.01, "Vzz_axis": "at 89° to its shortest bond (to Cl)", "isotope": "63Cu", "quadrupole_coupling_size_MHz": 61.9, "highest_NQR_line_MHz": 31.0}, "Cl1": {"Vzz_1e21_V_per_m2": 12.2, "asymmetry": 0.16, "isotope": "35Cl", "quadrupole_coupling_size_MHz": 24.2, "highest_NQR_line_MHz": 12.1}, "Cl2": {"Vzz_1e21_V_per_m2": 13.5, "asymmetry": 0.13, "isotope": "35Cl", "quadrupole_coupling_size_MHz": 26.7, "highest_NQR_line_MHz": 13.4}, "Cl3": {"Vzz_1e21_V_per_m2": -8.95, "asymmetry": 0.37, "isotope": "35Cl", "quadrupole_coupling_size_MHz": 17.7, "highest_NQR_line_MHz": 9.04}}}, "ground_state": {"method": "r²SCAN+U+rVV10", "program": "dft", "energy_above_hull_meV_per_atom": 23, "magnetic_order": "antiferromagnetic"}, "notes_on_the_results": {"notes": ["Among the atoms of Cu, Vzz lies along 2 different directions.", "By Löwdin's projections, Cu's d orbitals hold 9.43 electrons, and dxy + dx²−y² − (dxz + dyz)/2 − dz² is −0.52, with z along the axis of Vzz. These counts move charge from anions to cations, so they compare only between sites with like neighbours, and to about 0.03 electron. A positive imbalance makes Vzz more positive, but uneven p orbitals, which aren't counted, often outweigh it.", "The remaining notes are on the crystal's structure and ground state.", "The crystal's relaxation moved far from the starting structure.", "The crystal lies 23 meV per atom above another structure of this formula, a measured one (COD 1528208) in space group P2_1/c too but with its atoms arranged differently.", "The electrons with a U may settle in several states, and this is the lowest that a search found in this cell."]}, "run_times": {"this_property": ["r²SCAN+U+rVV10 single point with electric field gradients (40 atoms, 48 k-points, spin-polarised): 74 s on 16 vCPUs (AMD EPYC).", "r²SCAN+U+rVV10 single point (40 atoms, 48 k-points, spin-polarised): 1.9 min on 16 vCPUs (AMD EPYC).", "Together these used 50 vCPU-minutes."]}}